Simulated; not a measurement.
{"conductor": "CoSi2 (fluorite)", "boundary": "Σ3 (112)[1-10] symmetric tilt boundary", "disorientation_deg": 60.0, "guest": "S in place of Si", "series": ["The resistance that guests add to the Σ3 (112)[1-10] symmetric tilt boundary of CoSi2 (fluorite)", "The resistance that S adds to conductors' grain boundaries"], "method": "Landauer transmission at zero bias between two semi-infinite perfect crystals, from plane-wave PAW DFT in our DFT code, in r²SCAN, PBEsol and LAK (the meta-GGA of Lebeda, Aschebrock and Kümmel), all on one structure. The junction's potential comes from a slab of 135 atoms, with about 15 Å or more of each crystal, k-points that span 38 Å or more, a Gaussian smearing of 0.1 eV and no search for lower electronic states. Each crystal's potential comes from a bulk run of its own. The plane waves fade out smoothly around 510 eV in r²SCAN, 390 eV in PBEsol and 570 eV in LAK. The conductance per area, G, is averaged over the electrons' energies at 300 K, with the atoms at rest, and is summed over 675 inequivalent k-points in r²SCAN, which the program refined. With G₁ and G₂ the perfect crystals' ballistic conductances, the specific resistance is 1/G − (1/G₁ + 1/G₂)/2, a formula that takes the arriving electrons' directions to be randomised. 1 fΩ m² is 10⁻¹⁵ Ω m². Those sizes and methods are of the cell with 2.89 guests per nm². The clean boundary has the same cutoffs, in its own repeat.", "structure_found_by": "The clean boundary is flat, ordered and at 0 K. 869 trials on interatomic potentials, ranked by the learned potential PET-MAD, proposed its forms, at the crystal's own composition. r²SCAN relaxed the best in a periodic bicrystal, whose boundaries are about 12 Å apart, and this is the lowest that ended soundly, or the simplest that ties with it. It was then set between two perfect crystals at r²SCAN's lattice, which were held at the offset of that bicrystal's grains, and r²SCAN relaxed the 19 Å between them again, in a slab with about 7 Å or more of each. At 0.96 guests per nm², a learned potential proposed the guest's sites, r²SCAN relaxed 8 of them, and the lowest sound one was taken. Each denser cell starts from that site in a smaller repeat, with no new search, so it needn't be the lowest form at its coverage, and whether it would form wasn't calculated. Every cell was relaxed as a bicrystal with guests at one of its two boundaries, whose grains could part and slide, and then between perfect crystals as the clean one was. The guests are an ordered array, and not a random one. The dilute guest had no moment over 0.1 μB, so no cell has spin.", "tests": "On 15 ordered grain boundaries in 11 conductors, 25 Å of each crystal in the slab changed the resistance by at most 0.5%. Relaxing a region about 10 Å thicker around each of those boundaries changed its resistance by at most 2%. As a second code, SIESTA with TBtrans repeated 200 of our smaller ordered boundaries in PBEsol, on the same structures and by the same formula. Of those, 95 had a guest, and 183 were drawn at random. It gave no result on 2 more. Our DFT code's whole resistance differed from SIESTA's by a median 1.3%, and by at most 20%. In seven null tests, in which the guest was the host's own atom in a shaken supercell, the resistance came within 1.5% of the clean boundary's, and our margin for a real change is twice that. Without the refined run, what the guests add in the main method moved by a median 0.2% of the clean boundary's resistance, and by at most 3%, in 51 cells of 19 cases. A null test at copper's coherent twin was then 3.6% off, so without that run the margin is 7% at a boundary that reflects under a tenth.", "lab_check": "We found no usable measurement of what a known amount of an impurity adds to a boundary's resistance. On elemental metals' clean boundaries this method missed its lab check, as in earlier studies, since real polycrystals resisted up to several times as much.", "the_dilute_site": {"about": "In r²SCAN, PBEsol and RPBE, on r²SCAN's structures, scaled to each method's lattice, at a fixed length and at 0 K. A negative energy favours the boundary over the guest's lowest such site in the bulk. In 20 tests, twice the area moved such an energy by about 0.04 eV on average (3 to 6% of the mean size), and by 0.2 eV at most. The lab check above isn't of these energies.", "sort": "in place of Si", "distance_from_the_boundary's_plane_A": 0.98}, "by_coverage": [{"guests_per_nm2": 0.96, "guests'_spacing_along_their_rows_and_between_those_A": [9.2, 11.3], "doubts": ["Some of these results are doubtful; see the notes after them."], "results": {"r²SCAN": {"specific_resistance_fOhm_m2": 1.45, "conductance_per_fOhm_m2": 0.3728, "perfect_crystal's_ballistic_conductance_per_fOhm_m2": 0.811, "percent_of_channels_reflected": 54.0, "program's_estimate_of_the_k_sum's_error_in_the_conductance_percent": 0.6}, "PBEsol": {"specific_resistance_fOhm_m2": 1.37, "conductance_per_fOhm_m2": 0.3859, "perfect_crystal's_ballistic_conductance_per_fOhm_m2": 0.817, "percent_of_channels_reflected": 52.8, "program's_estimate_of_the_k_sum's_error_in_the_conductance_percent": 0.6}, "LAK": {"specific_resistance_fOhm_m2": 1.51, "conductance_per_fOhm_m2": 0.3632, "perfect_crystal's_ballistic_conductance_per_fOhm_m2": 0.805, "percent_of_channels_reflected": 54.9, "program's_estimate_of_the_k_sum's_error_in_the_conductance_percent": 0.5}}, "clean_boundary's_specific_resistance_fOhm_m2": {"r²SCAN": 1.71, "PBEsol": 1.6, "LAK": 1.8}, "added_resistance_fOhm_m2": {"r²SCAN": -0.26, "PBEsol": -0.24, "LAK": -0.29}, "added_as_percent_of_the_clean": {"r²SCAN": -15, "PBEsol": -15, "LAK": -16}, "agreement": "All 3 methods with a value have it lower the resistance, by 15% to 16%.", "in_r²SCAN": {"guest's_neighbours_within_1.25_times_its_shortest_bonds_A": {"Co": [2.18, 2.19, 2.19], "Si": [2.34]}, "widening_over_the_clean_boundary_A": 0.01, "grains'_slide_from_the_start_A": 0.08, "largest_change_in_a_distance_under_3.5_A_from_the_start_A": 0.04, "guest's_Bader_charge_e": -0.81}, "notes_on_the_results": {"doubts": ["In r²SCAN and PBEsol and LAK this cell or the clean one lacks the second, refined self-consistent run, so their difference is less sure."]}}, {"guests_per_nm2": 2.89, "guests'_spacing_along_their_rows_and_between_those_A": [3.8, 9.2], "doubts": ["Some of these results are doubtful; see the notes after them."], "results": {"r²SCAN": {"specific_resistance_fOhm_m2": 1.36, "conductance_per_fOhm_m2": 0.3853, "perfect_crystal's_ballistic_conductance_per_fOhm_m2": 0.812, "percent_of_channels_reflected": 52.6, "program's_estimate_of_the_k_sum's_error_in_the_conductance_percent": 0.6}, "PBEsol": {"specific_resistance_fOhm_m2": 1.32, "conductance_per_fOhm_m2": 0.3938, "perfect_crystal's_ballistic_conductance_per_fOhm_m2": 0.818, "percent_of_channels_reflected": 51.9, "program's_estimate_of_the_k_sum's_error_in_the_conductance_percent": 0.5}, "LAK": {"specific_resistance_fOhm_m2": 1.42, "conductance_per_fOhm_m2": 0.3767, "perfect_crystal's_ballistic_conductance_per_fOhm_m2": 0.807, "percent_of_channels_reflected": 53.3, "program's_estimate_of_the_k_sum's_error_in_the_conductance_percent": 0.6}}, "clean_boundary's_specific_resistance_fOhm_m2": {"r²SCAN": 1.71, "PBEsol": 1.6, "LAK": 1.8}, "added_resistance_fOhm_m2": {"r²SCAN": -0.34, "PBEsol": -0.29, "LAK": -0.39}, "added_as_percent_of_the_clean": {"r²SCAN": -20, "PBEsol": -18, "LAK": -22}, "agreement": "All 3 methods with a value have it lower the resistance, by 18% to 22%.", "in_r²SCAN": {"guest's_neighbours_within_1.25_times_its_shortest_bonds_A": {"Co": [2.22, 2.22, 2.22], "Si": [2.35, 2.68]}, "widening_over_the_clean_boundary_A": 0.03, "grains'_slide_from_the_start_A": 0.53, "largest_change_in_a_distance_under_3.5_A_from_the_start_A": 0.33, "guest's_Bader_charge_e": -0.86}, "notes_on_the_results": {"doubts": ["From its start at the searched site the grains slid by 0.5 Å, and neighbours' distances changed by up to 0.3 Å. So the boundary has changed its form, and the added resistance includes that.", "In r²SCAN and PBEsol and LAK this cell or the clean one lacks the second, refined self-consistent run, so their difference is less sure."]}}], "the_boundary": {"about": "In r²SCAN, for the clean boundary in the periodic bicrystal. A bond joins unlike atoms within 2.88 Å. An atom is disturbed if its neighbours lie, as a root mean square, over a tenth of the shortest bond from their places in either grain.", "lattice_constants_A": [5.316, 5.316, 5.316], "energy_J_m2": 0.712, "excess_volume_A3_per_A2": 0.14, "repeat's_area_A2": 34.6, "the_boundary's_plane_is": "no mirror or glide plane", "disturbed_atoms_per_nm2": 43.3, "net_bonds_missing_per_nm2": 2.9, "shortest_distances_A": {"bicrystal": {"Co–Co": 2.41, "Co–Si": 2.22, "Si–Si": 2.42}, "bulk": {"Co–Co": 3.76, "Co–Si": 2.3, "Si–Si": 2.66}}}, "structure_at_2.89_guests_per_nm2": {"guest's_place_among_the_atoms_between_counted_from_0": 27, "repeat_in_the_plane_A": [[3.7587, 0.0, 0.0], [0.0, 9.2068, 0.0]], "lower_crystal": {"fills_the_heights_below_A": 2.69, "vectors_A": [[-3.7587, 0.0, 0.0], [0.0, -9.2068, 0.0], [1.8793, -3.0689, 1.085]], "atoms_A": [["Co", 2.819, -1.182, -0.023], ["Si", 2.819, -0.415, 2.147], ["Si", 2.819, 1.119, 6.487]]}, "atoms_between_A": [["Si", 0.94, 1.114, 3.221], ["Si", 0.94, 5.72, 3.237], ["Co", 0.94, 8.022, 3.237], ["Si", 2.819, 7.253, 4.324], ["Si", 2.819, 2.644, 4.314], ["Co", 2.819, 4.947, 4.314], ["Si", 0.94, 4.172, 5.382], ["Si", 0.94, 8.77, 5.417], ["Co", 0.94, 1.867, 5.393], ["Si", 2.819, 1.103, 6.465], ["Si", 2.819, 5.714, 6.477], ["Co", 2.819, 8.009, 6.517], ["Si", 0.94, 2.643, 7.555], ["Co", 0.94, 4.951, 7.547], ["Si", 0.94, 7.256, 7.622], ["Co", 2.819, 1.845, 8.633], ["Si", 2.819, 4.17, 8.62], ["Si", 2.819, 8.765, 8.673], ["Si", 0.94, 5.664, 9.721], ["Si", 0.94, 1.139, 9.751], ["Co", 0.94, 8.027, 9.884], ["Si", 2.819, 2.607, 10.737], ["Si", 2.819, 7.179, 10.746], ["Co", 2.819, 4.912, 10.754], ["Si", 0.94, 8.901, 11.914], ["Si", 0.94, 4.219, 11.963], ["Co", 0.94, 1.904, 11.985], ["S", 2.819, 7.147, 13.095], ["Si", 2.819, 2.592, 13.24], ["Co", 2.819, 4.937, 13.254], ["Co", 0.94, 7.87, 14.022], ["Si", 0.94, 1.018, 14.16], ["Si", 0.94, 5.474, 14.38], ["Si", 2.819, 8.65, 15.309], ["Co", 2.819, 1.71, 15.306], ["Si", 2.819, 4.033, 15.374], ["Si", 0.94, 7.094, 16.338], ["Si", 0.94, 2.463, 16.423], ["Co", 0.94, 4.763, 16.483], ["Co", 2.819, 7.843, 17.43], ["Si", 2.819, 0.944, 17.49], ["Si", 2.819, 5.549, 17.532], ["Si", 0.94, 8.602, 18.553], ["Si", 0.94, 3.996, 18.63], ["Co", 0.94, 1.693, 18.584], ["Si", 2.819, 2.472, 19.669], ["Si", 2.819, 7.089, 19.642], ["Co", 2.819, 4.779, 19.686], ["Si", 0.94, 5.555, 20.754], ["Si", 0.94, 0.943, 20.76], ["Co", 0.94, 7.853, 20.736]], "upper_crystal": {"fills_the_heights_above_A": 21.294, "vectors_A": [[3.7587, 0.0, 0.0], [0.0, 9.2068, 0.0], [-1.8793, 3.0689, 1.085]], "atoms_A": [["Co", 0.94, 10.921, 12.071], ["Si", 0.94, 10.154, 14.241], ["Si", 0.94, 8.62, 18.581]]}}, "run_times": ["r²SCAN relaxation between two leads, in our DFT code (87 atoms): 24 s on one H200.", "r²SCAN relaxation of a bicrystal and its third vector, in our DFT code (198 atoms): 132 s on 32 vCPUs (AMD EPYC).", "r²SCAN relaxation of a bicrystal and its third vector, in our DFT code (198 atoms): 11 s on one H100.", "r²SCAN relaxation between two leads, in our DFT code, 2 runs (87 to 261 atoms): 80 to 446 s each on 32 vCPUs (AMD EPYC, AMD EPYC 9755).", "r²SCAN transmission in our DFT code, 2 runs (135 to 405 atoms): 70 to 274 s each on one H100.", "PBEsol transmission in our DFT code (405 atoms): 214 s on one H100.", "LAK transmission in our DFT code, 2 runs (135 to 405 atoms): 63 to 371 s each on one H100.", "PBEsol transmission in our DFT code, 2 runs (135 atoms): 467 to 825 s each on 32 vCPUs (AMD EPYC).", "r²SCAN relaxation of a bicrystal and its third vector, in our DFT code, 2 runs (66 atoms): 37 to 178 s each on 16 vCPUs (AMD EPYC, Intel Xeon 6975P-C).", "r²SCAN transmission in our DFT code (135 atoms): 3,011 s on 32 vCPUs (Intel Xeon).", "LAK transmission in our DFT code (135 atoms): 1,811 s on 32 vCPUs (AMD EPYC 9755)."]}